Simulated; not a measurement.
{"title": "NH₃(g) + CH₃* → NH₂* + CH₄(g), at a surface B atom next to N on GaN(10-10)", "sort": "exchange with a surface group", "process": "epitaxy on GaN from the vapour, or its doping, pretreatment or contamination", "equation": "NH₃(g) + CH₃* → NH₂* + CH₄(g)", "surface": "GaN(10-10): the unreconstructed m-plane. It is clean but for the reacting site. The site is two bonded surface atoms (B and N), of which the first bears CH₃ and the second H. The step takes place at the first of those two atoms. In the equation, * marks a group on the surface.", "molecules": ["ammonia"], "series": [{"series": "exchange with a surface group, as the site's atoms change (reaction: NH₃(g) + CH₃* → NH₂* + CH₄(g); crystal: GaN; face: (10-10); cover of the other sites: none; other atom's group: H)", "what_changes": "the site's atoms", "here": "at a surface B atom next to N"}], "method": {"slab": "The slab has 6 atomic layers, and was built at the bulk's r²SCAN+rVV10 lattice constants. Its lowest two layers are held, as is the underside's ending of H. The top's reconstruction and cover were chosen, and weren't tested against others. For this record DFT relaxed all but the 48 held atoms of the slab's 117 (Ga₄₇BCH₂₀N₄₈), in a periodic cell of 12.71 by 10.35 Å at 90° (1.32 nm²) that is 25 Å high.", "dft": "Plane-wave PAW DFT in our DFT code, with a cutoff of 510 eV (around which the plane waves fade out), a 2×2 mesh of k-points shifted from Γ by 0.5 and 0.5 of a step, Gaussian smearing of 0.02 eV and a dipole correction. Each gas is one molecule in a box, at the same cutoff. Structures were converged on r²SCAN+rVV10's own forces, to 0.03 eV/Å unless a doubt says otherwise, by our optimiser, in which a learned potential only chooses the next point. Each energy is then a single point with a search for lower electronic states, magnetic ones included. The values in HSE06-D3(BJ), rev-vdW-DF2, RPBE and ωB97M-V are such single points on r²SCAN+rVV10's structures, and not those methods' own minima or saddles. RPBE has no dispersion term, so can put a state that dispersion binds, as it does a large adsorbed molecule, far too high.", "search": "Paths were searched with the potential PET-MAD (PET-MAD-S 1.6, learned from r²SCAN without spin), with D3(BJ) added. From 1 choice of reacting atoms it relaxed 101 poses with the bonds half made, tried to climb from 7 of them to saddles, and drove the bonds from 10 other starts, and found 7 paths, repeats included. One of the lowest paths was then tried in DFT. Each saddle has a negative curvature in DFT, and was followed down on both sides. A lower path, or another reaction altogether, may exist. Any barrier between the gas and the path's start wasn't searched for in DFT.", "zero_point_terms": "They are harmonic, from the vibrations of 13 atoms at and around the reacting bonds, with all the others held. Each is for r²SCAN+rVV10's own states, and needn't suit a method whose value is between others.", "warnings": "The optimiser's points go through the program's interface for dynamics, which can warn of a trajectory's energy whenever the search jumps to an unrelated structure. A real change of electronic state at a given structure shows against its single point, and is then listed as a doubt."}, "known_errors": ["This sort of step hasn't been checked against measurements. Where 17 of our saddles' energies from the gas were set against experiments, mostly for small molecules on silicon and metals, r²SCAN+rVV10 was off by 0.38 eV on average (70% of their mean size), and too low in 16. On the same structures the error was 0.30 eV (55%) in rev-vdW-DF2, 0.28 eV (51%) in RPBE.", "In 94 random steps of this kind, a second search with two to four times the tries found a path more than 0.1 eV lower, or one with no barrier, in 6, where barriers averaged 1.0 eV. Six slower ones hadn't ended, and neither search can find a mechanism that wasn't among its routes.", "On our structures, mostly of non-metals, VASP's single points repeated 133 of r²SCAN+rVV10's barriers to 0.008 eV on average (1% of their mean size), and 159 reaction energies to 0.012 eV (1%). A finer k-mesh moved such values by under 0.01 eV on average (under 1%), and by 0.17 eV at most.", "Energies are electronic ones, extrapolated to no smearing, with no zero-point, thermal or entropy terms and no spin–orbit coupling. They hold for this slab and coverage, and the slab's size wasn't varied for this case."], "reacting_bonds": {"site_and_mechanism": "the molecule's H atom bonds to the surface group's C atom, and the rest of the molecule stays on the surface", "bonds_to_form": ["H119–C114"], "bonds_to_break": ["N118–H119", "B2–C114"], "pairs_that_the_search_drew_together": ["N118–B2"]}, "outcome": "One saddle was found on the path.", "values": [{"quantity": "barrier", "definition": "The energy of the saddle less that of the path's start.", "eV": {"r²SCAN+rVV10": 1.91, "HSE06-D3(BJ)": 2.01, "rev-vdW-DF2": 1.85, "RPBE": 1.83, "ωB97M-V": 2.07}, "agreement": "The slab's 4 methods with dispersion span 0.22 eV, or 12% of r²SCAN+rVV10's value.", "zero_point_term_to_add_eV": {"r²SCAN+rVV10": -0.18}}, {"quantity": "saddle's energy from the gas", "definition": "The energy of the saddle less that of the reactants apart. It's negative where the saddle lies below the gas's level.", "eV": {"r²SCAN+rVV10": 0.24, "HSE06-D3(BJ)": 0.35, "rev-vdW-DF2": 0.34, "RPBE": 0.83, "ωB97M-V": 0.42}, "agreement": "The slab's 4 methods with dispersion agree on the sign, and span 0.18 eV, or 75% of r²SCAN+rVV10's value. RPBE, without dispersion, has the same sign as r²SCAN+rVV10.", "zero_point_term_to_add_eV": {"r²SCAN+rVV10": -0.06}}, {"quantity": "reverse barrier", "definition": "The energy of the saddle less that of the path's end.", "eV": {"r²SCAN+rVV10": 1.25, "HSE06-D3(BJ)": 1.29, "rev-vdW-DF2": 1.19, "RPBE": 1.53, "ωB97M-V": 1.47}, "agreement": "The slab's 4 methods with dispersion span 0.28 eV, or 22% of r²SCAN+rVV10's value.", "zero_point_term_to_add_eV": {"r²SCAN+rVV10": -0.06}}, {"quantity": "adsorption energy", "definition": "The energy of the path's start less that of the reactants apart. It's negative where the gas binds, before it reacts. Only places near the reacting sites were searched.", "eV": {"r²SCAN+rVV10": -1.68, "HSE06-D3(BJ)": -1.66, "rev-vdW-DF2": -1.51, "RPBE": -1.0, "ωB97M-V": -1.65}, "agreement": "The slab's 4 methods with dispersion agree on the sign, and span 0.17 eV, or 10% of r²SCAN+rVV10's value. RPBE, without dispersion, has the same sign as r²SCAN+rVV10.", "zero_point_term_to_add_eV": {"r²SCAN+rVV10": 0.13}}, {"quantity": "reaction energy", "definition": "The energy of the products apart less that of the reactants apart. It's negative where the step releases energy. The surface after was relaxed from this path's end, and may not be in its lowest form.", "eV": {"r²SCAN+rVV10": -0.72, "HSE06-D3(BJ)": -0.62, "rev-vdW-DF2": -0.63, "RPBE": -0.81, "ωB97M-V": -0.73}, "agreement": "The slab's 4 methods with dispersion agree on the sign, and span 0.11 eV, or 15% of r²SCAN+rVV10's value. RPBE, without dispersion, has the same sign as r²SCAN+rVV10.", "zero_point_term_to_add_eV": {"r²SCAN+rVV10": -0.04}}, {"quantity": "reaction energy before anything leaves", "definition": "The energy of the path's end less that of the reactants apart.", "eV": {"r²SCAN+rVV10": -1.01, "HSE06-D3(BJ)": -0.94, "rev-vdW-DF2": -0.85, "RPBE": -0.7, "ωB97M-V": -1.05}, "agreement": "The slab's 4 methods with dispersion agree on the sign, and span 0.20 eV, or 20% of r²SCAN+rVV10's value. RPBE, without dispersion, has the same sign as r²SCAN+rVV10.", "zero_point_term_to_add_eV": {"r²SCAN+rVV10": 0.0}}, {"quantity": "desorption energy of what leaves", "definition": "The energy of the products apart less that of the path's end. It includes the surface's relaxation afterwards, and no barrier to it was searched for.", "eV": {"r²SCAN+rVV10": 0.3, "HSE06-D3(BJ)": 0.31, "rev-vdW-DF2": 0.22, "RPBE": -0.11, "ωB97M-V": 0.32}, "agreement": "The slab's 4 methods with dispersion agree on the sign, and span 0.10 eV, or 33% of r²SCAN+rVV10's value. RPBE, without dispersion, has the opposite sign to r²SCAN+rVV10.", "zero_point_term_to_add_eV": {"r²SCAN+rVV10": -0.04}}], "rate_constants": {"about": "log₁₀ of rates in s⁻¹ over one saddle at one site, by harmonic transition-state theory. Each takes its method's energies, and r²SCAN+rVV10's quantum vibrations of the atoms that the zero-point terms cover, with those under 50 cm⁻¹ raised to that. The spread is that of the methods with dispersion. It isn't the whole error, since tunnelling, other paths, anharmonic motion and the other atoms' entropy are left out. None is given where a barrier is too low for the theory, or from a molecule that the method binds by under 3kT. They haven't been checked against measurements, and aren't rates of growth or etching.", "tables": [{"of": "From the gas over the saddle. It's for a free site and an ideal gas at 1 Torr, and holds while adsorbed molecules mostly desorb again. None is given where they would mostly fill the site.", "rates": [{"celsius": 700, "log10_per_second": {"r²SCAN+rVV10": 1.4, "HSE06-D3(BJ)": 0.9, "rev-vdW-DF2": 0.9, "RPBE": -1.6, "ωB97M-V": 0.5}, "spread_in_decades": 0.9}, {"celsius": 900, "log10_per_second": {"r²SCAN+rVV10": 1.7, "HSE06-D3(BJ)": 1.2, "rev-vdW-DF2": 1.3, "RPBE": -0.8, "ωB97M-V": 0.9}, "spread_in_decades": 0.8}, {"celsius": 1100, "log10_per_second": {"r²SCAN+rVV10": 1.9, "HSE06-D3(BJ)": 1.5, "rev-vdW-DF2": 1.6, "RPBE": -0.2, "ωB97M-V": 1.2}, "spread_in_decades": 0.7}]}, {"of": "From the path's start over the saddle. The molecule can desorb instead, so this doesn't rank gases by how readily they react.", "rates": [{"celsius": 700, "log10_per_second": {"r²SCAN+rVV10": 4.4, "HSE06-D3(BJ)": 3.9, "rev-vdW-DF2": 4.7, "RPBE": 4.8, "ωB97M-V": 3.6}, "spread_in_decades": 1.1}, {"celsius": 900, "log10_per_second": {"r²SCAN+rVV10": 6.0, "HSE06-D3(BJ)": 5.6, "rev-vdW-DF2": 6.2, "RPBE": 6.3, "ωB97M-V": 5.3}, "spread_in_decades": 0.9}, {"celsius": 1100, "log10_per_second": {"r²SCAN+rVV10": 7.1, "HSE06-D3(BJ)": 6.8, "rev-vdW-DF2": 7.3, "RPBE": 7.4, "ωB97M-V": 6.5}, "spread_in_decades": 0.8}]}, {"of": "Backwards from the path's end over the saddle. The molecule can desorb instead, so this doesn't rank gases by how readily they react.", "rates": [{"celsius": 700, "log10_per_second": {"r²SCAN+rVV10": 4.6, "HSE06-D3(BJ)": 4.4, "rev-vdW-DF2": null, "RPBE": null, "ωB97M-V": 3.5}}]}]}, "states": {"about": "All of these are r²SCAN+rVV10's, unless a key names another method. An atom's number is its place in the cell, and a bonded neighbour is any atom within about 1.3 times the sum of the covalent radii, which at a saddle can be a mere contact. Energies count from the surface before the step, with any arriving gas far away. An imaginary wavenumber is from DFT's curvature along a direction that the optimiser's model gave, so its size is a lower limit. Stiff vibrations are the harmonic ones above 1300 cm⁻¹, of the atoms around the reacting bonds alone. A slab's gap and edges are those of the whole thin slab at its k-points, surface states and underside included, so they aren't the material's own. Those points omit Γ, so they can overstate even the slab's gap, and serve only to compare states. Where a molecule has no bound empty level, its LUMO is a state of its box. The dipole is the whole cell's, and is positive where its positive end is on top.", "in_order": [{"state": "the surface before the step", "is": "a minimum", "lengths_Å": {"B2–C114": 1.61}, "stiff_vibrations_per_cm": [1324, 1466, 1481, 2964, 3016, 3092, 3442], "bonded_neighbours_Å": {"B2": "C114 1.61, N6 1.65, N23 1.66, N22 1.66", "C114": "H115 1.09, H117 1.10, H116 1.10, B2 1.61"}, "bader_charges_e": {"B2": 2.15, "C114": -0.63}, "gap_eV": {"r²SCAN+rVV10": 2.62, "HSE06-D3(BJ)": 3.45}, "band_edges_from_the_vacuum_eV": {"r²SCAN+rVV10": {"highest_filled": -5.8, "lowest_empty": -3.18}, "HSE06-D3(BJ)": {"highest_filled": -6.22, "lowest_empty": -2.77}}, "dipole_e_Å": 0.21}, {"state": "the arriving gas", "is": "a molecule of NH₃", "lengths_Å": {"N118–H119": 1.01}, "stiff_vibrations_per_cm": [1670, 1671, 3473, 3592, 3595], "bonded_neighbours_Å": {"N118": "H119 1.01, H120 1.01, H121 1.01", "H119": "N118 1.01"}, "bader_charges_e": {"N118": -1.05, "H119": 0.35}, "homo_lumo_gap_eV": {"r²SCAN+rVV10": 6.23, "HSE06-D3(BJ)": 6.76}}, {"state": "the path's start", "is": "a minimum", "energy_eV": -1.68, "lengths_Å": {"H119–C114": 2.58, "N118–H119": 1.02, "B2–C114": 1.62, "N118–B2": 3.79}, "bonded_neighbours_Å": {"B2": "C114 1.62, N22 1.64, N6 1.65, N23 1.66", "C114": "H117 1.09, H115 1.10, H116 1.10, B2 1.62", "N118": "H121 1.01, H119 1.02, H120 1.05, Ga1 2.04", "H119": "N118 1.02"}, "bader_charges_e": {"B2": 2.15, "C114": -0.6, "N118": -1.2, "H119": 0.41, "sum over the atoms from the gas": 0.1}, "gap_eV": {"r²SCAN+rVV10": 2.6, "HSE06-D3(BJ)": 3.43}, "dipole_e_Å": 0.68, "other_bonds_since_the_reactants": "Ga1–N118 formed"}, {"state": "the saddle", "is": "a saddle", "energy_eV": 0.24, "lengths_Å": {"H119–C114": 1.33, "N118–H119": 1.43, "B2–C114": 2.16, "N118–B2": 3.25}, "angles_deg": {"N118–H119–C114": 161, "B2–C114–H119": 73}, "imaginary_wavenumber_per_cm": 1223, "bonded_neighbours_Å": {"B2": "N22 1.53, N23 1.58, N6 1.59", "C114": "H117 1.09, H115 1.09, H116 1.10, H119 1.33", "N118": "H121 1.01, H120 1.02, Ga1 1.91", "H119": "C114 1.33"}, "bader_charges_e": {"B2": 2.15, "C114": -0.41, "N118": -1.25, "H119": 0.38}, "gap_eV": {"r²SCAN+rVV10": 2.45, "HSE06-D3(BJ)": 3.29}, "dipole_e_Å": 0.45, "other_bonds_since_the_reactants": "Ga1–N118 formed"}, {"state": "the path's end", "is": "a minimum", "energy_eV": -1.01, "lengths_Å": {"H119–C114": 1.09, "N118–H119": 4.07, "B2–C114": 3.89, "N118–B2": 3.73}, "bonded_neighbours_Å": {"B2": "N22 1.47, N23 1.51, N6 1.54", "C114": "H116 1.09, H119 1.09, H115 1.09, H117 1.10", "N118": "H121 1.01, H120 1.01, Ga1 1.85", "H119": "C114 1.09"}, "bader_charges_e": {"B2": 2.27, "C114": -0.06, "N118": -1.3, "H119": 0.03}, "gap_eV": {"r²SCAN+rVV10": 2.35, "HSE06-D3(BJ)": 3.21}, "dipole_e_Å": 0.29, "other_bonds_since_the_reactants": "Ga1–N118 formed"}, {"state": "the surface after the step", "is": "a minimum", "lengths_Å": {"N118–B2": 3.74}, "stiff_vibrations_per_cm": [1545, 3430, 3492, 3592], "bonded_neighbours_Å": {"B2": "N22 1.47, N23 1.51, N6 1.54", "N118": "H121 1.01, H120 1.01, Ga1 1.85"}, "bader_charges_e": {"B2": 2.27, "N118": -1.3}, "gap_eV": {"r²SCAN+rVV10": 2.29, "HSE06-D3(BJ)": 3.16}, "band_edges_from_the_vacuum_eV": {"r²SCAN+rVV10": {"highest_filled": -5.52, "lowest_empty": -3.23}, "HSE06-D3(BJ)": {"highest_filled": -6.0, "lowest_empty": -2.85}}, "dipole_e_Å": 0.14, "other_bonds_since_the_reactants": "Ga1–N118 formed"}, {"state": "the leaving gas", "is": "a molecule of CH₄", "lengths_Å": {"H119–C114": 1.09}, "bonded_neighbours_Å": {"C114": "H115 1.09, H116 1.09, H119 1.09, H117 1.09", "H119": "C114 1.09"}, "bader_charges_e": {"C114": 0.02, "H119": -0.01}, "homo_lumo_gap_eV": {"r²SCAN+rVV10": 9.74, "HSE06-D3(BJ)": 10.18}}]}, "structures": {"about": "Positions in Å of the reacting groups and the atoms that hold them, with the vacuum along +z. The slab is periodic in its plane, so two bonded atoms may be printed a cell apart. The minima and saddles are r²SCAN+rVV10's.", "the path's start": "Ga1 1.70 2.64 13.85; B2 4.77 2.58 13.74; N6 4.77 4.22 13.71; N22 3.40 2.00 13.03; N23 6.14 1.99 13.01; C114 4.83 2.20 15.32; H115 5.81 2.47 15.74; H116 4.10 2.77 15.90; H117 4.70 1.13 15.51; N118 1.61 1.59 15.59; H119 2.44 1.70 16.16; H120 1.55 0.60 15.26; H121 0.80 1.81 16.17", "the saddle": "Ga1 1.71 2.65 13.93; B2 4.74 2.58 13.55; N6 4.75 4.16 13.70; N22 3.45 2.00 12.99; N23 6.11 1.99 13.02; C114 5.01 2.08 15.64; H115 5.89 2.69 15.43; H116 4.73 2.39 16.65; H117 5.31 1.03 15.67; N118 2.30 1.86 15.56; H119 3.70 2.05 15.39; H120 2.08 0.86 15.60; H121 1.99 2.30 16.42", "the path's end": "Ga1 1.69 2.65 14.06; B2 4.76 2.61 13.30; N6 4.77 4.11 13.67; N22 3.47 1.99 13.00; N23 6.11 1.98 13.02; C114 7.11 1.81 16.29; H115 7.35 2.86 16.13; H116 7.42 1.55 17.31; H117 7.64 1.12 15.62; N118 2.01 1.87 15.71; H119 6.04 1.64 16.18; H120 1.79 0.89 15.74; H121 1.53 2.34 16.47"}, "run_times": ["relaxations with the learned potential PET-MAD and D3(BJ) (117 atoms): 35 s on 8 vCPUs (Intel Xeon).", "search for the step's paths with the learned potential PET-MAD and D3(BJ) (121 atoms): 4,451 s on 16 vCPUs (AMD EPYC).", "r²SCAN+rVV10 relaxation in our DFT code, with the learned potential PET-MAD choosing the steps, 4 runs (116 to 121 atoms): 67 to 137 s each on 16 vCPUs (AMD EPYC, Intel Xeon).", "r²SCAN+rVV10 single point in our DFT code, with a search for lower electronic states, 7 runs (116 to 121 atoms): 121 to 356 s each on 16 vCPUs (AMD EPYC, AMD EPYC 9755, Intel Xeon, Intel Xeon 6975P-C).", "r²SCAN+rVV10 relaxation of a molecule in our DFT code, with the learned potential PET-MAD choosing the steps, 2 runs (4 to 5 atoms): 12 to 15 s each on 8 vCPUs (AMD EPYC).", "r²SCAN+rVV10 single point of a molecule in our DFT code, with a search for lower electronic states, 2 runs (4 to 5 atoms): 13 to 14 s each on 8 vCPUs (AMD EPYC).", "r²SCAN+rVV10 search for saddles and their ends in our DFT code, with the learned potential PET-MAD choosing the steps (121 atoms): 2,058 s on 16 vCPUs (Intel Xeon).", "rev-vdW-DF2 single point of a molecule in our DFT code, with a search for lower electronic states, 2 runs (4 to 5 atoms): 10 to 13 s each on 8 vCPUs (AMD EPYC, AMD EPYC 9755).", "RPBE single point of a molecule in our DFT code, with a search for lower electronic states, 2 runs (4 to 5 atoms): 6 to 8 s each on 8 vCPUs (AMD EPYC, AMD EPYC 9755).", "HSE06-D3(BJ) single point of a molecule in our DFT code, with a search for lower electronic states, 2 runs (4 to 5 atoms): 11 to 13 s each on 8 vCPUs (AMD EPYC, AMD EPYC 9755).", "ωB97M-V single point of a molecule in our DFT code, with a search for lower electronic states, 2 runs (4 to 5 atoms): 32 to 62 s each on 8 vCPUs (AMD EPYC, Intel Xeon).", "rev-vdW-DF2 single point in our DFT code, with a search for lower electronic states (117 atoms): 364 s on 16 vCPUs (Intel Xeon).", "RPBE single point in our DFT code, with a search for lower electronic states (117 atoms): 124 s on 16 vCPUs (Intel Xeon).", "HSE06-D3(BJ) single point in our DFT code, with a search for lower electronic states (117 atoms): 25 s on one H100.", "ωB97M-V single point in our DFT code, with a search for lower electronic states (117 atoms): 64 s on one H100.", "rev-vdW-DF2 single points on 4 structures in our DFT code, with a search for lower electronic states (121 atoms): 1,069 s on 16 vCPUs (Intel Xeon).", "RPBE single points on 4 structures in our DFT code, with a search for lower electronic states (121 atoms): 316 s on 16 vCPUs (AMD EPYC).", "HSE06-D3(BJ) single points on 4 structures in our DFT code, with a search for lower electronic states (121 atoms): 105 s on one H100.", "ωB97M-V single points on 4 structures in our DFT code, with a search for lower electronic states (121 atoms): 272 s on one H100.", "r²SCAN+rVV10 force constants by finite differences in our DFT code, 5 runs (116 to 121 atoms): 934 to 3,787 s each on 16 vCPUs (AMD EPYC, AMD EPYC 9755, Intel Xeon).", "r²SCAN+rVV10 force constants by finite differences in our DFT code, 2 runs (4 to 5 atoms): 40 to 107 s each on 8 vCPUs (AMD EPYC, AMD EPYC 9755)."]}